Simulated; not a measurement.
{"formula": "BaAg2Al2", "space_group": "P4/nmm", "property": "relaxed structure and formation energy", "method": {"name": "r²SCAN", "program": "dft", "known_error": "On alloys and other crystals with few anions or none in our tests, it missed measured formation enthalpies by 0.05 eV per atom and volumes by 1.5% on average. Its competing phases and elements may have used any of our builds. Put on one zero, their energies agreed within 0.13 meV per atom in nine of ten, but about one magnetic run in fifty ended in another state."}, "notes": ["A learned potential took the relaxation's first steps, and DFT finished it. No distortion of lower symmetry was looked for, except any that an order of spins or orbitals brings, so the crystal may be unstable against one.", "The hull is built from a list of measured and predicted phases of these elements, in the same method. Most of those were relaxed by a learned potential and then loosely by DFT, which in a few left the potential's cell as it was.", "In our tests the cohesive energies of 22 transition metals missed by 0.4 eV per atom on average, and a compound carries its elements' errors in proportion.", "The states at the Fermi level are averaged over about 0.1 eV.", "A label such as Ag1 counts that element's sites, in the structure's order.", "The formation energy is relative to bcc Ba, fcc Ag and fcc Al.", "Our list of phases has no other structure of this formula, so none was compared."], "structure": {"origin_choice": 2, "cell": {"a": 4.641, "c": 11.032}, "sites": [["Ba", "2c", 0.25, 0.25, 0.2503], ["Ag", "2a", 0.75, 0.25, 0], ["Ag", "2c", 0.25, 0.25, 0.6266], ["Al", "2b", 0.75, 0.25, 0.5], ["Al", "2c", 0.25, 0.25, 0.8834]], "relaxed_in": "r²SCAN", "before_relaxation": {"source": "a calculated one from the Alexandria database", "space_group": "P4/nmm", "origin_choice": 2, "cell": {"a": 4.658, "c": 11.142}, "sites": [["Ba", "2c", 0.25, 0.25, 0.2515], ["Ag", "2a", 0.75, 0.25, 0], ["Ag", "2c", 0.25, 0.25, 0.6279], ["Al", "2b", 0.75, 0.25, 0.5], ["Al", "2c", 0.25, 0.25, 0.8797]]}}, "values": {"formation_energy_eV_per_atom": -0.21, "energy_above_hull_meV_per_atom": 94, "cohesive_energy_eV_per_atom": 3.2, "band_gap_eV": 0.0, "states_at_fermi_level_per_eV_per_atom": 0.59, "unenhanced_sommerfeld_coefficient_mJ_per_K2_per_mol_of_atoms": 1.39, "density_g_per_cm3": 5.69, "volume_Å3_per_atom": 23.76, "magnetic_order": "none", "dimensions_of_bonding": 3, "is_polar": false, "nearest_neighbours_Å": {"Ag–Al": 2.65, "Ba–Ag": 3.55}, "neighbours": {"Ba": "8 Ag (4 at 3.55 and 4 at 3.61 Å) and 8 Al at 3.60 Å", "Ag1": "4 Al at 2.65 Å, 4 Ag at 3.28 Å and 4 Ba at 3.61 Å", "Ag2": "5 Al (4 at 2.71 and 1 at 2.83 Å) and 4 Ba at 3.55 Å", "Al1": "4 Ag at 2.71 Å, 4 Al at 3.28 Å and 4 Ba at 3.60 Å", "Al2": "5 Ag (4 at 2.65 and 1 at 2.83 Å) and 4 Ba at 3.60 Å"}, "lowest_mixture_of_other_formulas": [{"formula": "Ba2Ag5Al5", "space_group": "Amm2", "share_of_atoms": 0.84, "formation_energy_eV_per_atom": -0.306, "structure_is_from": "the Materials Project"}, {"formula": "Ba7Al10", "space_group": "R-3m", "share_of_atoms": 0.085, "formation_energy_eV_per_atom": -0.299, "structure_is_from": "the Materials Project"}, {"formula": "BaAg2", "space_group": "P6/mmm", "share_of_atoms": 0.075, "formation_energy_eV_per_atom": -0.291, "structure_is_from": "the Materials Project"}], "energy_above_that_mixture_meV_per_atom": 94}, "notes_on_the_results": {"notes": ["The BaAg₂ in the mixture lies 7 meV per atom below a measured form, which is in space group Imma (COD 2009180).", "No lower state came from starting with parallel spins."]}, "run_times": {"relaxation_and_ground_state": ["The learned potential PET-MAD, first guess at the structure, which DFT may not use (10 atoms): 11 s on 4 vCPUs (AMD EPYC).", "r²SCAN single point, 5 runs (10 atoms): from 7 s (36 k-points, spin-polarised) to 11 s (128 k-points, spin-polarised, light settings) on 4 vCPUs (AMD EPYC), summing to 41 s.", "r²SCAN relaxation, 2 runs (10 atoms): 6 s (192 k-points, 6 steps) and 24 s (384 k-points, 5 steps) on 16 vCPUs.", "r²SCAN single point with band energies (10 atoms, 196 k-points, bands at 93 k-points): 6 s on 16 vCPUs (AMD EPYC).", "Together these used 13 vCPU-minutes."]}}